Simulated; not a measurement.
{"formula": "SrCa4O5", "space_group": "C2/m", "property": "point defect", "of": {"defect": "Sr on Ca's site", "site": ["Ca", "4i", 0.399, 0, 0.5952]}, "method": {"name": "r²SCAN supercell at one k-point, searched from several starting structures in PBEsol, corrected for its size, and set against HSE06's band edges", "program": "VASP 6.6.1, with our DFT code for the band edges and the permittivity, and pydefect 0.10.1 for the correction"}, "notes": ["O₂ is taken as no richer than at 1000 K and 1 bar, and all else is at 0 K.", "An electron that might trap itself beside it wasn't sought. Only the nearest neighbours are listed, so longer bonds may be left out. HSE06 often makes so wide a gap too narrow, by a few tenths of an eV or, in the widest, by over 2 eV, so levels may lie further from one edge or both than is given, and one just inside the true gap may be missed. The edges' error also passes into the formation energies of charged states, and of those with a shallow or localised carrier.", "The remaining notes are on the crystal's structure and ground state.", "The gap in r²SCAN is typically 20 to 30% too narrow, by our tests."], "caution": "Some of these results are doubtful; see the notes after them.", "values": {"host_band_gap_eV": 5.16, "stable_charges": [0], "transition_levels": [], "formation_energy_with_fermi_level_at_valence_band_top_eV": {"0": 0.18}, "formation_energy_with_fermi_level_in_mid_gap_eV": 0.18, "growth_for_these_energies": {"favours_the_defect": "most", "chemical_potentials_from_elements_at_0_K_eV": {"Sr": 0.0, "Ca": -0.49}, "in_equilibrium_with": ["the phases into which the crystal would decompose, in its place", "solid CaO from the Materials Project", "solid SrO from the Materials Project"]}}, "structure": {"cell": {"a": 11.429, "b": 3.44, "c": 8.452, "beta": 119.49}, "sites": [["Sr", "2a", 0, 0, 0], ["Ca", "4i", 0.1979, 0, 0.7962], ["Ca", "4i", 0.399, 0, 0.5952], ["O", "2c", 0, 0, 0.5], ["O", "4i", 0.2039, 0, 0.3082], ["O", "4i", 0.3951, 0, 0.1074]], "relaxed_in": "r²SCAN", "starting_structure": "a calculated one from the Alexandria database"}, "ground_state": {"method": "r²SCAN", "program": "our DFT code", "energy_above_hull_meV_per_atom": 20, "magnetic_order": "none"}, "notes_on_the_results": {"notes": ["Charges from +2 to −2 were calculated, in a supercell of 80 atoms whose images lie 10.9 Å apart. There, at one mean-value k-point, away from Γ, VASP relaxed 18 defect structures with PBEsol, and then, with r²SCAN, the best at each charge that the defect held. A relaxation stops, often at its first step in the second functional, once it is predicted to gain under 4 meV more in the first or 8 meV in the second, and that gain is counted. One that runs out of steps may have up to 50 meV left. The size correction (after Kumagai and Oba) uses a static permittivity of 15.0 to 16.1 by axis. Of two sites it is on the one that is lowest at a charge of 0, by 0.01 eV in PBEsol. Its other charges were started only there, and on another site its levels may differ.", "Aligned by the mean electrostatic potential, HSE06's valence-band top lies 0.73 eV below r²SCAN's, and its conduction-band bottom 0.37 eV above r²SCAN's, whose gap is 4.06 eV with the supercell's settings. Unless it is said below, a deep level stays put while those edges move, so its depth changes by that edge's shift.", "At a charge of 0, it has 6 O at 2.45 to 2.52 Å, where Ca had 6 O at 2.35 to 2.46 Å. At a charge of +1 the defect has the localised hole. 67% of its orbital is on one O, with 16% in all on two more O, up to 4.9 Å away. The first O's 2 bonds to Sr, of 2.45 Å, lengthen by 0.03 Å, and its 4 bonds to Ca, of 2.45 Å, lengthen by 0.08 Å.", "These energies put the crystal 20 meV per atom above its competing phases of other formulas, which is within the functional's error, so it is taken as level with them, which narrows the chemical potentials' range or fixes them.", "The following capture's numbers are only for information, and aren't settled, since the energy of one of its two charges isn't. At a charge of +1 the defect can capture an electron from the conduction-band bottom, which frees 4.81 eV. The atoms then move, by 1.3 amu^½ Å in mass-weighted distance, and give 0.69 eV to phonons, so the emission peaks at 4.12 eV. Of that relaxation, 0.36 eV is the correction for the cell's size, mostly for the ions' polarisation beyond it. The motion and its forces are only those within the cell. By the forces that set off that motion, the phonons' mean energy is 51 meV, and so the Huang–Rhys factor is 14. That makes the band 0.44 eV wide at half its height in the cold, and 0.51 eV at 300 K. The two states' parabolas cross 6.1 eV up, which is the classical barrier to capture without light. Any error in HSE06's gap passes into these energies.", "A hole traps itself beside it by 0.35 eV, and in the perfect crystal by 0.26 eV, so the defect hardly binds it, and the energy and levels at a charge of +1 aren't counted.", "These numbers aren't settled, and are only for information. With the Fermi level at the valence-band top, the formation energy came out at 1.85 eV at a charge of +2 and −0.17 eV at +1. A localised carrier's energy is from an orbital of the distorted cell without it, and moves with its band edge from r²SCAN to HSE06. Counted from the valence-band top, the runs put the level (+1/0) at 0.35 eV."], "on_the_method": {"known_error": "This sort of defect wasn't checked systematically, but donors' levels deeper than 0.1 eV were 0.4 eV from measured ones on average, and anion vacancies' 0.6 eV; formation energies were 0.5 eV off for Schottky and Frenkel pairs, nearly all in halides, and a like calculation of neutral oxygen vacancies was 0.8 eV off."}}, "run_times": {"this_property": ["Our DFT code, r²SCAN single point (10 atoms, 81 k-points): 8 s on 4 vCPUs (AMD EPYC).", "Our DFT code, HSE06 single point (10 atoms, 36 k-points): 27 s on 16 vCPUs (AMD EPYC).", "Our DFT code, r²SCAN single point with band energies (10 atoms, 144 k-points, bands at 4 k-points): 10 s on 4 vCPUs (AMD EPYC).", "Our DFT code, r²SCAN DFPT Γ-point phonons, permittivity and Born charges with their ground state (10 atoms, 81 k-points, further k-points of its own for the field's response): 19 s on 16 vCPUs (AMD EPYC).", "pydefect, finite-size charge corrections, 19 runs: 2 to 5 s each on 4 vCPUs (Intel Xeon), summing to 43 s.", "Its runs, timed or not, include those on the perfect crystal, and any on an element, but not those behind its hull of competing phases."]}}